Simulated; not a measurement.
{"formula": "SnTe3O8", "space_group": "Ia-3", "property": "point defect", "of": {"defect": "Te vacancy"}, "method": {"name": "r²SCAN supercell at one k-point, searched from several starting structures in PBEsol, corrected for its size, and set against HSE06's band edges", "program": "VASP 6.6.1, with our DFT code for the band edges and the permittivity, and pydefect 0.10.1 for the correction"}, "notes": ["The band edges are HSE06's, by our DFT code, 4.7 eV apart. Aligned by the mean electrostatic potential, HSE06's valence-band top lies 0.57 eV below r²SCAN's, and its conduction-band bottom 0.26 eV above r²SCAN's, whose gap is 3.82 eV with the supercell's settings. These values leave out spin–orbit coupling, which narrows the ground state's gap by 0.05 eV. Unless it is said below, a deep level stays put while those edges move, so its depth changes by that edge's shift.", "Only the nearest neighbours are listed, so longer bonds may be left out.", "The remaining notes are on the crystal's structure and ground state.", "The gap in r²SCAN is typically 20 to 30% too narrow, by our tests."], "caution": "Some of these results are doubtful; see the notes after them.", "structure": {"cell": {"a": 11.256}, "sites": [["Sn", "8a", 0, 0, 0], ["Te", "24d", 0.2024, 0, 0.25], ["O", "16c", 0.1662, 0.1662, 0.1662], ["O", "48e", 0.0674, 0.1391, 0.5966]], "relaxed_in": "r²SCAN", "starting_structure": "a measured one from the Crystallography Open Database"}, "values": {"stable_charges": null, "transition_levels": null, "formation_energy_with_fermi_level_at_valence_band_top_eV": null, "formation_energy_with_fermi_level_in_mid_gap_eV": null}, "ground_state": {"method": "r²SCAN", "program": "our DFT code", "energy_above_hull_meV_per_atom": 0, "magnetic_order": "none"}, "notes_on_the_results": {"notes": ["Charges from +2 to −4 were calculated, in a supercell of 48 atoms whose images lie 9.7 Å apart. There, at one mean-value k-point, away from Γ, VASP relaxed 51 defect structures with PBEsol, and then, with r²SCAN, the best at each charge that the defect held. A relaxation stops, often at its first step in the second functional, once it is predicted to gain under 4 meV more in the first or 8 meV in the second, and that gain is counted. One that runs out of steps may have up to 50 meV left. The size correction (after Kumagai and Oba) uses a static permittivity of 64.", "The defect's levels aren't settled, since at a charge of −2 the whole cell rearranged. Started from the same rearrangement, the perfect supercell gains nothing that matters in PBEsol, so the rearrangement is the defect's own, and reaches too far for this cell.", "The study goes on without counting those runs of the defect, so none of the numbers below is settled. As the Fermi level rises through the gap, the defect's charge goes from +2 to +1, then −1, then −2, then −4. (+2/+1) lies 0.76 eV above the valence-band top and 3.89 eV below the conduction-band bottom. (+1/−1) lies 1.81 eV above the valence-band top and 2.84 eV below the conduction-band bottom. It takes more than one electron at once, but there the charge 0 lies 0.00 eV higher, so near that a negative U isn't shown. (−1/−2) lies 2.01 eV above the valence-band top and 2.65 eV below the conduction-band bottom. (−2/−4) lies 2.06 eV above the valence-band top and 2.59 eV below the conduction-band bottom. It takes more than one electron at once (negative U), and there the charge −3 lies 0.31 eV higher.", "At a charge of −4, its 4 nearest O (at first 1.88 to 2.13 Å away) move by up to 0.4 Å outwards. At a charge of −2, one O atom nearby moves 1.2 Å, and then has 1 O at 1.44 Å, while one other O atom moves 1.0 Å. At a charge of −1, with one unpaired electron and 93% of the atoms' spin on two O, one O atom nearby moves 1.2 Å, and then has 1 O at 1.32 Å, while one other O atom moves 1.0 Å. At a charge of +1, with one unpaired electron and 96% of the atoms' spin on three O, one O atom nearby moves 1.6 Å towards the site, and then has 2 O at 1.35 to 1.39 Å. At a charge of +2, one O atom nearby moves 2.3 Å, into the empty site, and then has 2 O at 1.38 to 1.44 Å, while one other O atom moves 1.6 Å towards the site, and 4 atoms have between them formed 3 O–O bonds of 1.38 to 1.55 Å.", "Formation energy, not settled: 3.90 eV with the Fermi level in mid-gap (2.70 eV at the valence-band top and −5.40 eV at the conduction-band bottom), under the conditions of growth that favour the defect most, with a chemical potential, counted from the element at 0 K, of −1.04 eV for Te, in equilibrium with O₂ gas at 1000 K and 1 bar and solid SnO₂ from the Materials Project. Under the conditions that favour it least, it costs 1.04 eV more. Where the energy is below zero, the defect would form until it had moved the Fermi level.", "At a charge of −3 the defect can capture a hole from the valence-band top, which frees 2.37 eV. Its luminescence isn't settled, since its levels aren't, so these numbers are only for information. The atoms then move, by 12.5 amu^½ Å in mass-weighted distance, and give 1.48 eV to phonons, so the emission peaks at 0.89 eV. Of that relaxation, 0.40 eV is the correction for the cell's size, mostly for the ions' polarisation beyond it. The motion and its forces are only those within the cell. By the forces that set off that motion, the phonons' mean energy is 20 meV, and so the Huang–Rhys factor is 74. That makes the band 0.40 eV wide at half its height in the cold, and 0.67 eV at 300 K. The two states' parabolas cross 0.13 eV up, which is the classical barrier to capture without light. Any error in HSE06's gap passes into these energies. This capture is at the level (−2/−3), 2.37 eV above the valence-band top and 2.28 eV below the conduction-band bottom. That isn't among the levels above, since the state at a charge of −3 misses being stable by 0.31 eV where it comes nearest. In that state, with one unpaired electron and 72% of the atoms' spin on four O and one Te, its 4 nearest O (at first 1.88 to 2.13 Å away) move by up to 0.4 Å outwards.", "At a charge of +2 and −2 at least one starting structure didn't settle, or rearranged the whole cell, and is left out. At a charge of −2 or above, the vacancy's holes can bond the anions around it in many ways. So further starting structures brought those anions together, or moved one towards the empty site. The most promising new structures, if any, were also relaxed in r²SCAN, and count where it finds them clearly lower. A still lower one isn't ruled out.", "These further numbers aren't settled. Another state at a charge of −2 isn't counted, since the whole cell rearranged. If it is counted, then by r²SCAN's own states, at +2, +1, 0, −1, −2, −3 and −4, (+1/−2) lies 1.70 eV above the valence-band top, and (−2/−4) lies 2.32 eV above the valence-band top."], "on_the_method": {"known_error": "This sort of defect wasn't checked systematically, but donors' levels deeper than 0.1 eV were 0.4 eV from measured ones on average, and anion vacancies' 0.6 eV; formation energies were 0.5 eV off for Schottky and Frenkel pairs, nearly all in halides, and a like calculation of neutral oxygen vacancies was 0.8 eV off."}}, "run_times": {"this_property": ["Our DFT code, r²SCAN single point (48 atoms, 3×3×3 k-mesh): 22 s on 4 vCPUs (Intel Xeon).", "Our DFT code, HSE06 single point (48 atoms, 2×2×2 k-mesh): 2.0 min on 16 vCPUs (Intel Xeon).", "Our DFT code, r²SCAN single point with band energies (48 atoms, 3×3×3 k-mesh, bands at 4 k-points): 21 s on 16 vCPUs (AMD EPYC).", "Our DFT code, r²SCAN DFPT Γ-point phonons, permittivity and Born charges with their ground state (48 atoms, 3×3×3 k-mesh, further k-points of its own for the field's response): 3.2 min on 16 vCPUs (AMD EPYC).", "pydefect, finite-size charge corrections, 54 runs: 2 to 4 s each on 4 vCPUs, summing to 2.3 min.", "Its runs, timed or not, include those on the perfect crystal, and any on an element, but not those behind its hull of competing phases."]}}